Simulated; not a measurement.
{"formula": "Sc2Ni6Si", "space_group": "C2/m", "property": "orbital make-up of the electronic states", "method": {"name": "r²SCAN, with Löwdin's projections of the states", "program": "our DFT code", "known_error": "In our tests on 61 crystals, our DFT code and VASP agreed within 0.05 eV on a centre and 1 point on a share nine times in ten, but another choice of orbitals often changes a share by 10 to 60% of itself, and typically moves a centre by 0.1 eV, or by 0.3 for an early metal's d and 0.7 for a metal's p."}, "notes": ["Our DFT code projects the states on free atoms' orbitals, made orthogonal by Löwdin's method, and our own script averages over energy, so counts and shares are approximate.", "A shell's centre is the mean energy of the middle 80% of its filled states, over all its element's atoms, and its marks are the means around their 10% and 90% points. Its count includes its share of the bonds, so a formally empty shell has one too.", "Energies are from the Fermi level, and states are counted down to −12 eV, or −17 for Sc 3d and Si 3p. A shell may have gaps between its marks, so its centre is a mean and needn't be a level. Weight in a distant band can pull a mark far out, and the centre too.", "Densities of states are of both spins, and are converged to about 5%, except beside narrow peaks and in dips. Those at the Fermi level are averaged over about 0.1 eV, so beside a steep edge they take in its tail.", "The rest of the states lies in shells that aren't named, such as most elements' outer s, or in no orbital, as between the atoms. Most metals' empty p shells aren't projected on, so their neighbours' counts and shares take in part of that weight.", "The d shell of Sc is wide enough to take in part of the neighbours' states, so its weight in the filled states and at the Fermi level can be too high."], "structure": {"cell": {"a": 8.546, "b": 5.029, "c": 5.528, "beta": 103.28}, "sites": [["Sc", "4i", 0.3532, 0, 0.1469], ["Ni", "4i", 0.1234, 0, 0.6849], ["Ni", "8j", 0.1314, 0.2597, 0.3263], ["Si", "2a", 0, 0, 0]], "relaxed_in": "r²SCAN", "starting_structure": "a calculated one from the Alexandria database"}, "values": {"filled_shells": {"Sc 3d": {"electrons_per_atom": 1.9, "centre_eV": -2.47, "lower_mark_eV": -5.1, "upper_mark_eV": -0.6}, "Ni 3d": {"electrons_per_atom": 8.9, "centre_eV": -2.09, "lower_mark_eV": -3.7, "upper_mark_eV": -0.8}, "Si 3p": {"electrons_per_atom": 3.2, "centre_eV": -4.36, "lower_mark_eV": -6.3, "upper_mark_eV": -1.5}}, "states_at_the_fermi_level_per_eV_per_atom": 0.48, "mean_states_per_eV_per_atom_in_ranges_from_the_fermi_level": {"−1.5 to 0 eV": 1.48, "−0.3 to 0 eV": 0.64, "0 to 0.3 eV": 0.5, "0 to 1.5 eV": 0.57}, "shares_at_the_fermi_level_percent": {"Ni 3d": 59, "Sc 3d": 14, "Si 3p": 6, "the rest": 21}, "states_at_the_fermi_level_per_eV_per_atom_of_its_element": {"Sc 3d": 0.31, "Ni 3d": 0.42, "Si 3p": 0.28}}, "ground_state": {"method": "r²SCAN", "program": "our DFT code", "energy_above_hull_meV_per_atom": 37, "magnetic_order": "none"}, "notes_on_the_results": {"notes": ["Within 1.5 eV of the Fermi level the density of states, per eV and atom and averaged over about 0.1 eV, is highest (2.46) at −1.15 eV. Within 1.5 eV of the Fermi level it is lowest (0.41) at +0.90 eV."]}, "run_times": {"this_property": ["Our DFT code, r²SCAN single point with density of states (9 atoms, 448 k-points, 2,700-point k-mesh for the density of states): 37 s on 16 vCPUs (AMD EPYC)."]}}